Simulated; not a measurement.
{"formula": "ZrO2", "space_group": "Pbca", "property": "shifts of the vibrations at Γ with pressure", "method": {"name": "harmonic modes at Γ, from force constants by perturbation theory in r²SCAN, in cells with 2% less and more volume, with the shape and atoms relaxed", "program": "The DFT code, with our own scripts for the modes and their slopes", "known_error": "In our tests on 14 insulators without moments, half of 62 measured slopes, all under 10 cm⁻¹ per GPa, were met within 0.4, and nine in ten within 1.1."}, "notes": ["A Grüneisen parameter is −d ln ν/d ln V, and a slope is that times the frequency over the bulk modulus, both at zero pressure and 0 K.", "In our tests, two codes' Grüneisen parameters differed by up to 0.15 for lines above 170 cm⁻¹, and mostly by up to 0.4 for those from 90 to 150, and none under 90 was compared. For a line near 90 cm⁻¹ that pressure softens fast, they were −5.9 and −4.4.", "Polar modes are taken at their transverse frequencies.", "The remaining notes are on the crystal's structure and ground state.", "The gap in r²SCAN is typically 20 to 30% too narrow, by our tests."], "values": {"highest_mode_slope_cm-1_per_GPa": 4.0, "highest_mode_gruneisen_parameter": 1.13, "least_gruneisen_parameter_of_modes_from_50_cm-1": 0.36, "modes": [{"frequency_cm-1": 103, "symmetry": "B2u", "allowed_in": "infrared", "gruneisen_parameter": 0.9, "slope_cm-1_per_GPa": 0.4, "kinetic_energy_and_motion": "Zr 78%, O 22%"}, {"frequency_cm-1": 117, "symmetry": "Au", "allowed_in": "neither Raman nor infrared", "gruneisen_parameter": 1.4, "slope_cm-1_per_GPa": 0.7, "kinetic_energy_and_motion": "Zr 90%"}, {"frequency_cm-1": 136, "symmetry": "Ag", "allowed_in": "Raman", "gruneisen_parameter": 1.6, "slope_cm-1_per_GPa": 1.0, "kinetic_energy_and_motion": "Zr 52%, O 48%"}, {"frequency_cm-1": 144, "symmetry": "B2g", "allowed_in": "Raman", "gruneisen_parameter": 2.1, "slope_cm-1_per_GPa": 1.4, "kinetic_energy_and_motion": "Zr 84%, O 16%"}, {"frequency_cm-1": 167, "symmetry": "B1u", "allowed_in": "infrared", "gruneisen_parameter": 2.1, "slope_cm-1_per_GPa": 1.6, "kinetic_energy_and_motion": "Zr 96%"}, {"frequency_cm-1": 168, "symmetry": "B3g", "allowed_in": "Raman", "gruneisen_parameter": 2.5, "slope_cm-1_per_GPa": 1.9, "kinetic_energy_and_motion": "Zr 98%"}, {"frequency_cm-1": 173, "symmetry": "Au", "allowed_in": "neither Raman nor infrared", "gruneisen_parameter": 1.32, "slope_cm-1_per_GPa": 1.0, "kinetic_energy_and_motion": "Zr 75%, O 25%"}, {"frequency_cm-1": 174, "symmetry": "B2g", "allowed_in": "Raman", "gruneisen_parameter": 0.75, "slope_cm-1_per_GPa": 0.6, "kinetic_energy_and_motion": "Zr 85%, O 15%"}, {"frequency_cm-1": 178, "symmetry": "Ag", "allowed_in": "Raman", "gruneisen_parameter": 2.31, "slope_cm-1_per_GPa": 1.8, "kinetic_energy_and_motion": "Zr 94%"}, {"frequency_cm-1": 181, "symmetry": "B3u", "allowed_in": "infrared", "gruneisen_parameter": 0.36, "slope_cm-1_per_GPa": 0.3, "kinetic_energy_and_motion": "O 90%"}, {"frequency_cm-1": 188, "symmetry": "B1g", "allowed_in": "Raman", "gruneisen_parameter": 1.77, "slope_cm-1_per_GPa": 1.5, "kinetic_energy_and_motion": "Zr 97%"}, {"frequency_cm-1": 197, "symmetry": "Au", "allowed_in": "neither Raman nor infrared", "gruneisen_parameter": 1.38, "slope_cm-1_per_GPa": 1.2, "kinetic_energy_and_motion": "Zr 97%"}, {"frequency_cm-1": 202, "symmetry": "Ag", "allowed_in": "Raman", "gruneisen_parameter": 0.66, "slope_cm-1_per_GPa": 0.6, "kinetic_energy_and_motion": "O 52%, Zr 48%"}, {"frequency_cm-1": 211, "symmetry": "B3g", "allowed_in": "Raman", "gruneisen_parameter": 1.29, "slope_cm-1_per_GPa": 1.2, "kinetic_energy_and_motion": "Zr 95%"}, {"frequency_cm-1": 226, "symmetry": "B1g", "allowed_in": "Raman", "gruneisen_parameter": 0.48, "slope_cm-1_per_GPa": 0.5, "kinetic_energy_and_motion": "Zr 84%, O 16%"}, {"frequency_cm-1": 243, "symmetry": "B3u", "allowed_in": "infrared", "gruneisen_parameter": 2.45, "slope_cm-1_per_GPa": 2.7, "kinetic_energy_and_motion": "Zr 65%, O 35%"}, {"frequency_cm-1": 248, "symmetry": "B1u", "allowed_in": "infrared", "gruneisen_parameter": 1.21, "slope_cm-1_per_GPa": 1.3, "kinetic_energy_and_motion": "Zr 77%, O 23%"}, {"frequency_cm-1": 252, "symmetry": "B2u", "allowed_in": "infrared", "gruneisen_parameter": 1.6, "slope_cm-1_per_GPa": 1.8, "kinetic_energy_and_motion": "O 79%, Zr 21%"}, {"frequency_cm-1": 254, "symmetry": "B2g", "allowed_in": "Raman", "gruneisen_parameter": 2.05, "slope_cm-1_per_GPa": 2.3, "kinetic_energy_and_motion": "O 74%, Zr 26%"}, {"frequency_cm-1": 256, "symmetry": "B1g", "allowed_in": "Raman", "gruneisen_parameter": 1.51, "slope_cm-1_per_GPa": 1.7, "kinetic_energy_and_motion": "Zr 78%, O 22%"}, {"frequency_cm-1": 271, "symmetry": "B1u", "allowed_in": "infrared", "gruneisen_parameter": 1.05, "slope_cm-1_per_GPa": 1.3, "kinetic_energy_and_motion": "O 64%, Zr 36%"}, {"frequency_cm-1": 276, "symmetry": "B3u", "allowed_in": "infrared", "gruneisen_parameter": 1.58, "slope_cm-1_per_GPa": 1.9, "kinetic_energy_and_motion": "Zr 80%, O 20%"}, {"frequency_cm-1": 286, "symmetry": "B3g", "allowed_in": "Raman", "gruneisen_parameter": 0.81, "slope_cm-1_per_GPa": 1.0, "kinetic_energy_and_motion": "Zr 60%, O 40%"}, {"frequency_cm-1": 293, "symmetry": "B2u", "allowed_in": "infrared", "gruneisen_parameter": 3.26, "slope_cm-1_per_GPa": 4.3, "kinetic_energy_and_motion": "O 58%, Zr 42%"}, {"frequency_cm-1": 296, "symmetry": "Ag", "allowed_in": "Raman", "gruneisen_parameter": 3.02, "slope_cm-1_per_GPa": 4.0, "kinetic_energy_and_motion": "O 98%; stretches Zr–O"}, {"frequency_cm-1": 299, "symmetry": "B1g", "allowed_in": "Raman", "gruneisen_parameter": 2.38, "slope_cm-1_per_GPa": 3.2, "kinetic_energy_and_motion": "O 91%"}, {"frequency_cm-1": 301, "symmetry": "B2g", "allowed_in": "Raman", "gruneisen_parameter": 3.42, "slope_cm-1_per_GPa": 4.6, "kinetic_energy_and_motion": "O 86%; stretches Zr–O"}, {"frequency_cm-1": 307, "symmetry": "B3g", "allowed_in": "Raman", "gruneisen_parameter": 0.58, "slope_cm-1_per_GPa": 0.8, "kinetic_energy_and_motion": "O 57%, Zr 43%"}, {"frequency_cm-1": 310, "symmetry": "Au", "allowed_in": "neither Raman nor infrared", "gruneisen_parameter": 1.1, "slope_cm-1_per_GPa": 1.5, "kinetic_energy_and_motion": "O 86%"}, {"frequency_cm-1": 312, "symmetry": "B1g", "allowed_in": "Raman", "gruneisen_parameter": 1.94, "slope_cm-1_per_GPa": 2.7, "kinetic_energy_and_motion": "O 84%, Zr 16%"}, {"frequency_cm-1": 322, "symmetry": "B3u", "allowed_in": "infrared", "gruneisen_parameter": 2.36, "slope_cm-1_per_GPa": 3.4, "kinetic_energy_and_motion": "O 90%"}, {"frequency_cm-1": 332, "symmetry": "B2u", "allowed_in": "infrared", "gruneisen_parameter": 2.04, "slope_cm-1_per_GPa": 3.0, "kinetic_energy_and_motion": "O 84%, Zr 16%"}, {"frequency_cm-1": 335, "symmetry": "Ag", "allowed_in": "Raman", "gruneisen_parameter": 1.94, "slope_cm-1_per_GPa": 2.9, "kinetic_energy_and_motion": "O 89%"}, {"frequency_cm-1": 341, "symmetry": "B2g", "allowed_in": "Raman", "gruneisen_parameter": 1.02, "slope_cm-1_per_GPa": 1.6, "kinetic_energy_and_motion": "Zr 86%"}, {"frequency_cm-1": 345, "symmetry": "B3u", "allowed_in": "infrared", "gruneisen_parameter": 1.6, "slope_cm-1_per_GPa": 2.5, "kinetic_energy_and_motion": "O 72%, Zr 28%; stretches Zr–O"}, {"frequency_cm-1": 354, "symmetry": "Ag", "allowed_in": "Raman", "gruneisen_parameter": 1.1, "slope_cm-1_per_GPa": 1.7, "kinetic_energy_and_motion": "Zr 90%"}, {"frequency_cm-1": 361, "symmetry": "Au", "allowed_in": "neither Raman nor infrared", "gruneisen_parameter": 2.17, "slope_cm-1_per_GPa": 3.5, "kinetic_energy_and_motion": "O 84%, Zr 16%; stretches Zr–O"}, {"frequency_cm-1": 362, "symmetry": "B1u", "allowed_in": "infrared", "gruneisen_parameter": 2.63, "slope_cm-1_per_GPa": 4.2, "kinetic_energy_and_motion": "O 89%; stretches Zr–O"}, {"frequency_cm-1": 364, "symmetry": "B2u", "allowed_in": "infrared", "gruneisen_parameter": 2.33, "slope_cm-1_per_GPa": 3.8, "kinetic_energy_and_motion": "O 76%, Zr 24%; stretches Zr–O"}, {"frequency_cm-1": 388, "symmetry": "B3u", "allowed_in": "infrared", "gruneisen_parameter": 2.97, "slope_cm-1_per_GPa": 5.2, "kinetic_energy_and_motion": "O 84%, Zr 16%; stretches Zr–O"}, {"frequency_cm-1": 396, "symmetry": "B1u", "allowed_in": "infrared", "gruneisen_parameter": 1.52, "slope_cm-1_per_GPa": 2.7, "kinetic_energy_and_motion": "O 96%; stretches Zr–O"}, {"frequency_cm-1": 397, "symmetry": "B2u", "allowed_in": "infrared", "gruneisen_parameter": 2.03, "slope_cm-1_per_GPa": 3.6, "kinetic_energy_and_motion": "O 58%, Zr 42%; stretches Zr–O"}, {"frequency_cm-1": 398, "symmetry": "Ag", "allowed_in": "Raman", "gruneisen_parameter": 2.03, "slope_cm-1_per_GPa": 3.6, "kinetic_energy_and_motion": "O 98%; stretches Zr–O"}, {"frequency_cm-1": 405, "symmetry": "Au", "allowed_in": "neither Raman nor infrared", "gruneisen_parameter": 1.59, "slope_cm-1_per_GPa": 2.9, "kinetic_energy_and_motion": "O 95%; stretches Zr–O"}, {"frequency_cm-1": 414, "symmetry": "B3g", "allowed_in": "Raman", "gruneisen_parameter": 1.3, "slope_cm-1_per_GPa": 2.4, "kinetic_energy_and_motion": "O 99%"}, {"frequency_cm-1": 433, "symmetry": "B1g", "allowed_in": "Raman", "gruneisen_parameter": 1.24, "slope_cm-1_per_GPa": 2.4, "kinetic_energy_and_motion": "O 99%; stretches Zr–O"}, {"frequency_cm-1": 438, "symmetry": "B3g", "allowed_in": "Raman", "gruneisen_parameter": 1.09, "slope_cm-1_per_GPa": 2.1, "kinetic_energy_and_motion": "O 99%; stretches Zr–O"}, {"frequency_cm-1": 449, "symmetry": "B1u", "allowed_in": "infrared", "gruneisen_parameter": 1.46, "slope_cm-1_per_GPa": 2.9, "kinetic_energy_and_motion": "O 99%; stretches Zr–O"}, {"frequency_cm-1": 475, "symmetry": "B2g", "allowed_in": "Raman", "gruneisen_parameter": 0.76, "slope_cm-1_per_GPa": 1.6, "kinetic_energy_and_motion": "O 98%"}, {"frequency_cm-1": 482, "symmetry": "B1g", "allowed_in": "Raman", "gruneisen_parameter": 0.95, "slope_cm-1_per_GPa": 2.0, "kinetic_energy_and_motion": "O 96%"}, {"frequency_cm-1": 489, "symmetry": "Au", "allowed_in": "neither Raman nor infrared", "gruneisen_parameter": 1.08, "slope_cm-1_per_GPa": 2.4, "kinetic_energy_and_motion": "O 99%; stretches Zr–O"}, {"frequency_cm-1": 504, "symmetry": "B2u", "allowed_in": "infrared", "gruneisen_parameter": 1.02, "slope_cm-1_per_GPa": 2.3, "kinetic_energy_and_motion": "O 98%"}, {"frequency_cm-1": 533, "symmetry": "B3u", "allowed_in": "infrared", "gruneisen_parameter": 1.78, "slope_cm-1_per_GPa": 4.2, "kinetic_energy_and_motion": "O 97%; stretches Zr–O"}, {"frequency_cm-1": 539, "symmetry": "B2g", "allowed_in": "Raman", "gruneisen_parameter": 1.43, "slope_cm-1_per_GPa": 3.4, "kinetic_energy_and_motion": "O 98%; stretches Zr–O"}, {"frequency_cm-1": 540, "symmetry": "Ag", "allowed_in": "Raman", "gruneisen_parameter": 1.48, "slope_cm-1_per_GPa": 3.6, "kinetic_energy_and_motion": "O 99%; stretches Zr–O"}, {"frequency_cm-1": 554, "symmetry": "Au", "allowed_in": "neither Raman nor infrared", "gruneisen_parameter": 1.44, "slope_cm-1_per_GPa": 3.6, "kinetic_energy_and_motion": "O 99%; stretches Zr–O"}, {"frequency_cm-1": 554, "symmetry": "B1g", "allowed_in": "Raman", "gruneisen_parameter": 1.49, "slope_cm-1_per_GPa": 3.7, "kinetic_energy_and_motion": "O 99%; stretches Zr–O"}, {"frequency_cm-1": 556, "symmetry": "B3g", "allowed_in": "Raman", "gruneisen_parameter": 1.37, "slope_cm-1_per_GPa": 3.4, "kinetic_energy_and_motion": "O 99%; stretches Zr–O"}, {"frequency_cm-1": 582, "symmetry": "B1u", "allowed_in": "infrared", "gruneisen_parameter": 1.48, "slope_cm-1_per_GPa": 3.9, "kinetic_energy_and_motion": "O 98%; stretches Zr–O"}, {"frequency_cm-1": 588, "symmetry": "Ag", "allowed_in": "Raman", "gruneisen_parameter": 1.55, "slope_cm-1_per_GPa": 4.1, "kinetic_energy_and_motion": "O 99%; stretches Zr–O"}, {"frequency_cm-1": 594, "symmetry": "B2g", "allowed_in": "Raman", "gruneisen_parameter": 1.42, "slope_cm-1_per_GPa": 3.8, "kinetic_energy_and_motion": "O 100%; stretches Zr–O"}, {"frequency_cm-1": 628, "symmetry": "B3g", "allowed_in": "Raman", "gruneisen_parameter": 1.62, "slope_cm-1_per_GPa": 4.5, "kinetic_energy_and_motion": "O 99%; stretches Zr–O"}, {"frequency_cm-1": 650, "symmetry": "B3u", "allowed_in": "infrared", "gruneisen_parameter": 0.99, "slope_cm-1_per_GPa": 2.9, "kinetic_energy_and_motion": "O 86%; stretches Zr–O"}, {"frequency_cm-1": 673, "symmetry": "B3g", "allowed_in": "Raman", "gruneisen_parameter": 1.21, "slope_cm-1_per_GPa": 3.6, "kinetic_energy_and_motion": "O 100%; stretches Zr–O"}, {"frequency_cm-1": 674, "symmetry": "B1u", "allowed_in": "infrared", "gruneisen_parameter": 1.29, "slope_cm-1_per_GPa": 3.9, "kinetic_energy_and_motion": "O 100%; stretches Zr–O"}, {"frequency_cm-1": 680, "symmetry": "B2g", "allowed_in": "Raman", "gruneisen_parameter": 1.33, "slope_cm-1_per_GPa": 4.0, "kinetic_energy_and_motion": "O 100%; stretches Zr–O"}, {"frequency_cm-1": 712, "symmetry": "Au", "allowed_in": "neither Raman nor infrared", "gruneisen_parameter": 1.32, "slope_cm-1_per_GPa": 4.2, "kinetic_energy_and_motion": "O 100%; stretches Zr–O"}, {"frequency_cm-1": 712, "symmetry": "B2u", "allowed_in": "infrared", "gruneisen_parameter": 1.07, "slope_cm-1_per_GPa": 3.4, "kinetic_energy_and_motion": "O 99%; stretches Zr–O"}, {"frequency_cm-1": 786, "symmetry": "B1g", "allowed_in": "Raman", "gruneisen_parameter": 1.13, "slope_cm-1_per_GPa": 4.0, "kinetic_energy_and_motion": "O 89%; stretches Zr–O"}], "bulk_modulus_GPa": 224, "percent_change_of_axes_for_1_percent_of_volume": {"a": 0.38, "b": 0.35, "c": 0.27}}, "measured": ["Measured: bulk modulus 220 GPa (orthorhombic-I, powder, isothermal, high-pressure phase, extrapolated to zero pressure, K' assumed 5, diamond anvil cell XRD).", "Measured: bulk modulus 290 GPa (OI).", "Measured: bulk modulus 220 GPa (high-pressure orthorhombic-I, powder, isothermal, zero-pressure value from 10-25 GPa data, derivative assumed 5, static compression)."], "structure": {"cell": {"a": 5.099, "b": 10.092, "c": 5.27}, "sites": [["Zr", "8c", 0.247, 0.1156, 0.0342], ["O", "8c", 0.0021, 0.0222, 0.7388], ["O", "8c", 0.1277, 0.7104, 0.3742]], "relaxed_in": "r²SCAN", "starting_structure": "a calculated one from the Materials Project"}, "ground_state": {"method": "r²SCAN", "program": "dft", "energy_above_hull_meV_per_atom": 13, "magnetic_order": "none"}, "notes_on_the_results": {"notes": ["A separate calculation of its harmonic spectrum, by frozen waves, found no imaginary mode at its own wavevectors.", "The remaining notes are on the crystal's structure and ground state.", "The crystal lies 13 meV per atom above another structure of this formula, a measured one (COD 2300296) in space group P2_1/c."]}, "run_times": {"this_property": ["r²SCAN relaxation in a fixed cell, 6 runs (24 atoms, 144 k-points): from 14 s (1 step) to 25 s (4 steps) on 16 vCPUs (AMD EPYC), summing to 1.9 min.", "r²SCAN DFPT Γ-point phonons with their ground state, 3 runs (24 atoms, 48 k-points): 53 to 59 s each on 16 vCPUs (AMD EPYC), summing to 2.8 min.", "Together these used 75 vCPU-minutes."]}}